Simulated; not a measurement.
{"formula": "Cu2ZnSiSeS3", "space_group": "Cm", "property": "Seebeck coefficient against doping and temperature", "of": {"carriers": "electrons"}, "method": {"name": "Boltzmann equation at a constant relaxation time, on r²SCAN's bands with spin–orbit coupling", "program": "Our DFT code and BoltzTraP2 26.3.1"}, "notes": ["BoltzTraP2 interpolated the bands from 424 k-points that symmetry leaves distinct, and misses further points near the edges by about 1 meV.", "Each mass is that of one parabolic band with as many electrons and the same conductivity or Seebeck coefficient.", "The values without an axis are for grains of all orientations side by side. In so low a symmetry the axes are the conductivity's principal ones, which are found anew at each doping and temperature.", "While one sign of carrier conducts, the coefficient depends on how the relaxation time changes with energy, and not on its length. The second set of values has scattering in proportion to the density of states, which in doped crystals missed measurements by more, nearly always falling short, and sometimes had the wrong sign.", "Doping only moves the Fermi level in the static crystal's bands, which is crude at 10²¹ per cm³. Phonon drag and polarons are left out, and whether the crystal can be so doped or so heated isn't calculated.", "The remaining notes are on the crystal's structure and ground state.", "r²SCAN puts Cu's and Ag's filled d levels too high, so such a compound's gap is typically 0.6 to 1.1 eV too narrow, and can close."], "caution": "Some of these results are doubtful; see the notes after them.", "structure": {"cell": {"a": 7.52, "b": 7.457, "c": 6.494, "beta": 125}, "sites": [["Cu", "4b", 0, 0.2341, 0], ["Zn", "2a", 0.4942, 0, 0.4802], ["Si", "2a", 0.9834, 0, 0.4815], ["Se", "2a", 0.3543, 0, 0.7406], ["S", "2a", 0.8759, 0, 0.7255], ["S", "4b", 0.3677, 0.2673, 0.2394]], "relaxed_in": "r²SCAN", "starting_structure": "a calculated one from the Open Quantum Materials Database"}, "values": {"net_doping_per_cm3": [1e+18, 1e+19, 1e+20, 1e+21], "seebeck_coefficient_microvolt_per_K": {"300 K": [-301, -127, -43, null], "600 K": [-398, -211, -99, null], "900 K": [-479, -289, -159, null]}, "seebeck_coefficient_with_scattering_by_density_of_states_microvolt_per_K": {"300 K": [-249, -86, 8, null], "600 K": [-335, -149, -7, null], "900 K": [-389, -197, -36, null]}, "seebeck_coefficient_by_axis_microvolt_per_K": {"best conducting": {"300 K": [-302, -128, -46, null], "600 K": [-401, -215, -106, null], "900 K": [-488, -299, -172, null]}, "second": {"300 K": [-300, -126, -41, null], "600 K": [-394, -207, -96, null], "900 K": [-474, -284, -156, null]}, "third": {"300 K": [-301, -127, -42, null], "600 K": [-397, -210, -93, null], "900 K": [-472, -282, -144, null]}}, "conductivity_over_relaxation_time_1e18_per_ohm_m_s": {"300 K": [0.12, 1.1, 8.6, null], "600 K": [0.11, 1.1, 8.2, null], "900 K": [0.096, 0.93, 7.6, null]}, "conductivity_over_relaxation_time_by_axis_1e18_per_ohm_m_s": {"best conducting": {"300 K": [0.13, 1.3, 10, null], "600 K": [0.12, 1.2, 9.7, null], "900 K": [0.11, 1.1, 9.1, null]}, "second": {"300 K": [0.13, 1.2, 8.6, null], "600 K": [0.12, 1.1, 8.2, null], "900 K": [0.099, 0.96, 7.6, null]}, "third": {"300 K": [0.1, 0.97, 7.3, null], "600 K": [0.092, 0.89, 6.8, null], "900 K": [0.08, 0.77, 6.1, null]}}, "undoped_seebeck_coefficient_microvolt_per_K": {"900 K": -550}, "undoped_seebeck_coefficient_with_scattering_by_density_of_states_microvolt_per_K": {"900 K": -781}, "undoped_seebeck_coefficient_by_axis_microvolt_per_K": {"best conducting": {"900 K": -486}, "second": {"900 K": -610}, "third": {"900 K": -569}}, "undoped_conductivity_over_relaxation_time_1e18_per_ohm_m_s": {"900 K": 0.0011}, "undoped_conductivity_over_relaxation_time_by_axis_1e18_per_ohm_m_s": {"best conducting": {"900 K": 0.0013}, "second": {"900 K": 0.0011}, "third": {"900 K": 0.00087}}, "undoped_carriers_of_each_sign_per_cm3": {"900 K": 9300000000000000.0}, "fermi_level_above_the_conduction_band_bottom_eV": {"300 K": [-0.02, 0.06, 0.29, null], "600 K": [-0.11, 0.03, 0.26, null], "900 K": [-0.22, -0.03, 0.22, null]}, "conductivity_mass_in_electron_masses": {"300 K": [0.23, 0.24, 0.33, null], "600 K": [0.26, 0.27, 0.34, null], "900 K": [0.29, 0.3, 0.37, null]}, "seebeck_mass_in_electron_masses": {"300 K": [0.22, 0.23, 0.31, null], "600 K": [0.24, 0.24, 0.38, null], "900 K": [0.3, 0.31, 0.48, null]}, "highest_power_factor_over_relaxation_time_1e10_W_per_m_K2_s": {"300 K": 5.5, "600 K": 23, "900 K": 50}, "doping_at_that_power_factor_per_cm3": {"300 K": 5e+20, "600 K": 6e+20, "900 K": 8e+20}, "seebeck_coefficient_at_that_power_factor_microvolt_per_K": {"300 K": -41, "600 K": -80, "900 K": -112}, "with_a_coefficient_of_at_least_100_microvolt_per_K": {"highest_power_factor_over_relaxation_time_1e10_W_per_m_K2_s": {"300 K": 1.9, "600 K": 7.6}, "doping_at_that_power_factor_per_cm3": {"300 K": 9e+18, "600 K": 9e+19}, "seebeck_coefficient_at_that_power_factor_microvolt_per_K": {"300 K": -134, "600 K": -100}}, "gap_of_these_bands_eV": 1.44}, "ground_state": {"method": "r²SCAN", "program": "our DFT code", "energy_above_hull_meV_per_atom": 10, "magnetic_order": "none"}, "repeats": [{"of": "Boltzmann transport at a constant relaxation time", "report": ["Where the record gives no value, any figure that this repeat has for it isn't a value either.", "It rests on VASP's bands in r²SCAN, with spin–orbit coupling. Only the bands were repeated. Any amount by which they were moved apart is set by the first code's gaps, and is unchecked. The interpolation, the sums and what is assumed of the scattering are the same for both codes.", "The bands then have a gap of 1.43 eV.", "At the same dopings, the Seebeck coefficients in μV/K are −300, −127, −42 and none at 300 K; −396, −210, −97 and none at 600 K; −476, −287, −157 and none at 900 K.", "Undoped, the coefficient is −548 at 900 K.", "The doped conductivities over the relaxation time, in 10¹⁸/(Ω m s), are 0.12, 1.2, 8.7 and none at 300 K; 0.11, 1.1, 8.3 and none at 600 K; 0.097, 0.94, 7.7 and none at 900 K."], "run_times": {"this_calculation": ["BoltzTraP2, band interpolation and Boltzmann transport (8 atoms, 18 bands, 427 irreducible k-points): 36 s on 4 vCPUs (Intel Xeon).", "BoltzTraP2, band interpolation and search for valleys (8 atoms, 18 bands, 427 irreducible k-points): 25 s on 4 vCPUs (Intel Xeon)."]}}], "notes_on_the_results": {"notes": ["The bands have a gap of 1.44 eV, against a gap of 1.44 eV without spin–orbit coupling.", "Within 0.3 eV of their bottom, the conduction bands have minima at Γ (one valley).", "The undoped values hang on the gap, and the coefficient above all on the assumption that electrons and holes have the same relaxation time. At 900 K they hold only for a perfect crystal, since a real one's defects can outnumber so few carriers. At 900 K the coefficient can be tens of μV/K off, since the sums count no state over 18 kT from the Fermi level. At 300 and 600 K the gap is too wide for the sums to give them.", "A null Seebeck coefficient at one doping is where the Fermi level would lie over 0.5 eV beyond the gap, which wasn't calculated.", "The highest power factor is sought among the dopings of 10¹⁷ to 10²¹ per cm³ that give the coefficient the carriers' own sign, and leave the Fermi level within 0.5 eV of the gap. At 300, 600 and 900 K it is still rising at one of those limits. At 300 and 600 K its coefficient is under 100 μV/K in size, so the carriers' own conduction of heat would leave a poor thermoelectric."], "on_the_method": {"known_error": "In our only tests with gaps over 1 eV in r²SCAN, on three oxides and TiCoSb, whose gaps reach 2.2 eV, it fell short of all 14 measured coefficients, typically by a third."}}, "run_times": {"this_property": ["Our DFT code, r²SCAN+SOC single point with band energies, 4 runs (8 atoms, 75 k-points): from 13 s (bands at 5 k-points) to 54 s (bands at 272 k-points) on 16 vCPUs (AMD EPYC), summing to 1.9 min.", "BoltzTraP2, band interpolation and Boltzmann transport (8 atoms, 16 bands, 424 irreducible k-points): 26 s on 4 vCPUs (AMD EPYC).", "BoltzTraP2, band interpolation and search for valleys (8 atoms, 16 bands, 424 irreducible k-points): 19 s on 4 vCPUs (AMD EPYC).", "Together these used 34 vCPU-minutes."]}}